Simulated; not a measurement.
{"formula": "Cu2ScO4", "space_group": "I4_1/a", "property": "vacancy", "of": {"defect": "Cu vacancy", "charge": 0}, "method": {"name": "r²SCAN supercell, relaxed in a fixed cell", "program": "dft", "known_error": "In 25 pure metals the vacancy's energy was 0.3 eV from the measured one on average and up to 1.1 eV off, and five vacancies other than O's in compounds with a gap were 0.2 to 1.1 eV too low; no alloy or metallic compound was checked, and of magnetic compounds only two oxides, whose O vacancies were 0.3 and 0.9 eV too high."}, "notes": ["Only the neutral defect was calculated, though in a crystal with a gap a charged one may cost less.", "The remaining notes are on the crystal's structure and ground state.", "r²SCAN can choose the wrong magnetic order, or give one to a crystal that really has none."], "caution": "The crystal's structure or ground state is in some doubt; see the notes after the results.", "structure": {"origin_choice": 2, "cell": {"a": 5.434, "c": 9.365}, "sites": [["Cu", "8c", 0, 0, 0], ["Sc", "4b", 0, 0.25, 0.625], ["O", "16f", 0.1547, 0.0546, 0.8219]], "relaxed_in": "r²SCAN", "starting_structure": "a calculated one from the Alexandria database"}, "values": {"formation_energy_with_its_atom_put_in_its_element_eV": null, "element_as": null, "change_of_net_moment_muB": null}, "ground_state": {"method": "r²SCAN", "program": "dft", "energy_above_hull_meV_per_atom": 5, "magnetic_order": "antiferromagnetic"}, "notes_on_the_results": {"notes": ["Its energy isn't settled. It changes the moments of atoms over 5.1 Å away by up to 0.6 μB, so the supercell has left the crystal's magnetic state. In a supercell of 112 atoms that repeats every 10.8 Å, the calculation gave 2.71 eV for the vacancy on Cu, against fcc Cu (space group Fm-3m). The cell's net moment changed by 1.00 μB. A lone vacancy's energy in this crystal may be very different, so nothing here counts as a value. A learned potential (PET-OMat) gave DFT its first guess. Six further starting structures for DFT had a new bond between two of the vacancy's anions. Those gave no clearly lower form.", "The remaining notes are on the crystal's structure and ground state.", "In its magnetic order, a distortion strains the crystal by up to 2.2% and shifts atoms by up to 0.04 Å, which is averaged out in the structure that is given.", "Without a U, the gap in r²SCAN of a compound with moments on an open d shell can be several times too narrow."]}, "run_times": {"this_property": ["The learned potential PET-OMat, relaxations of a supercell with a vacancy (111 atoms, 2 defect positions): 89 s on 16 vCPUs (AMD EPYC).", "r²SCAN relaxation in a fixed cell, 10 runs (12 k-points, spin-polarised): from 2.6 min (112 atoms, 6 steps) to 11 min (111 atoms, 10 steps) on 16 vCPUs (AMD EPYC), summing to 52 min.", "r²SCAN single point, 15 runs (spin-polarised): from 14 s (14 atoms, 96 k-points) to 3.8 min (111 atoms, 36 k-points) on 16 vCPUs (AMD EPYC), summing to 29 min.", "Together these used 22 vCPU-hours.", "Its runs, timed or not, include those on the perfect crystal, but not any shared ones behind its element's energy."]}}